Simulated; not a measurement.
{"formula": "ScPSe4", "space_group": "P-1", "property": "Seebeck coefficient against doping and temperature", "of": {"carriers": "electrons"}, "method": {"name": "Boltzmann equation at a constant relaxation time, on HSE06's bands with spin–orbit coupling, as our own script fitted them to its levels and r²SCAN's", "program": "The DFT code and BoltzTraP2 26.3.1", "known_error": "In our only tests with gaps over 1 eV in r²SCAN, on three oxides and TiCoSb, whose gaps reach 2.2 eV, it fell short of all 14 measured coefficients, typically by a third."}, "notes": ["BoltzTraP2 interpolated the bands from 493 k-points that symmetry leaves distinct, and misses further points near the edges by about 1 meV.", "Each mass is that of one parabolic band with as many electrons and the same conductivity or Seebeck coefficient.", "The values without an axis are for grains of all orientations side by side. In so low a symmetry the axes are the conductivity's principal ones, which are found anew at each doping and temperature.", "While one sign of carrier conducts, the coefficient depends on how the relaxation time changes with energy, and not on its length. The second set of values has scattering in proportion to the density of states, which in doped crystals missed measurements by more, nearly always falling short, and sometimes had the wrong sign.", "The highest power factor is sought among the dopings of 10¹⁷ to 10²¹ per cm³ that give the coefficient the carriers' own sign, and leave the Fermi level within 0.5 eV of the gap.", "Doping only moves the Fermi level in the static crystal's bands, which is crude at 10²¹ per cm³. Phonon drag and polarons are left out, and whether the crystal can be so doped or so heated isn't calculated.", "The remaining notes are on the crystal's structure and ground state.", "The gap in r²SCAN+rVV10 is typically 20 to 30% too narrow, by our tests."], "caution": "Some of these results are doubtful; see the notes after them.", "values": {"net_doping_per_cm3": [1e+18, 1e+19, 1e+20, 1e+21], "seebeck_coefficient_microvolt_per_K": {"300 K": [-527, -330, -143, -27], "600 K": [-603, -406, -211, -56], "900 K": [-648, -450, -254, -84]}, "seebeck_coefficient_with_scattering_by_density_of_states_microvolt_per_K": {"300 K": [-488, -293, -113, -9], "600 K": [-566, -369, -176, -25], "900 K": [-609, -411, -216, -45]}, "seebeck_coefficient_by_axis_microvolt_per_K": {"best conducting": {"300 K": [-526, -329, -142, -33], "600 K": [-605, -407, -214, -66], "900 K": [-655, -457, -263, -95]}, "second": {"300 K": [-529, -332, -146, -20], "600 K": [-604, -406, -210, -44], "900 K": [-642, -444, -246, -70]}, "third": {"300 K": [-520, -323, -138, -7], "600 K": [-589, -391, -195, -30], "900 K": [-627, -428, -231, -58]}}, "conductivity_over_relaxation_time_1e18_per_ohm_m_s": {"300 K": [0.036, 0.36, 3.5, 23], "600 K": [0.032, 0.32, 3.1, 22], "900 K": [0.029, 0.28, 2.8, 21]}, "conductivity_over_relaxation_time_by_axis_1e18_per_ohm_m_s": {"best conducting": {"300 K": [0.056, 0.55, 5.3, 39], "600 K": [0.049, 0.49, 4.7, 38], "900 K": [0.044, 0.44, 4.3, 36]}, "second": {"300 K": [0.046, 0.46, 4.5, 28], "600 K": [0.042, 0.42, 4.0, 26], "900 K": [0.037, 0.36, 3.5, 24]}, "third": {"300 K": [0.0067, 0.067, 0.62, 2.6], "600 K": [0.0055, 0.055, 0.52, 2.5], "900 K": [0.0045, 0.045, 0.42, 2.4]}}, "undoped_seebeck_coefficient_microvolt_per_K": {"900 K": -255}, "undoped_seebeck_coefficient_with_scattering_by_density_of_states_microvolt_per_K": {"900 K": -640}, "undoped_seebeck_coefficient_by_axis_microvolt_per_K": {"best conducting": {"900 K": -19}, "second": {"900 K": -878}, "third": {"900 K": 328}}, "undoped_conductivity_over_relaxation_time_1e18_per_ohm_m_s": {"900 K": 0.00024}, "undoped_conductivity_over_relaxation_time_by_axis_1e18_per_ohm_m_s": {"best conducting": {"900 K": 0.00043}, "second": {"900 K": 0.00023}, "third": {"900 K": 7.1e-05}}, "undoped_carriers_of_each_sign_per_cm3": {"900 K": 5400000000000000.0}, "fermi_level_above_the_conduction_band_bottom_eV": {"300 K": [-0.1, -0.04, 0.04, 0.26], "600 K": [-0.25, -0.13, 0.01, 0.25], "900 K": [-0.42, -0.24, -0.05, 0.24]}, "conductivity_mass_in_electron_masses": {"300 K": [0.78, 0.78, 0.82, 1.2], "600 K": [0.88, 0.88, 0.91, 1.3], "900 K": [0.99, 0.99, 1.0, 1.3]}, "seebeck_mass_in_electron_masses": {"300 K": [1.3, 1.3, 1.2, 0.89], "600 K": [1.2, 1.2, 1.1, 0.95], "900 K": [1.1, 1.1, 1.1, 0.98]}, "highest_power_factor_over_relaxation_time_1e10_W_per_m_K2_s": {"300 K": 7.1, "600 K": 15, "900 K": 21}, "doping_at_that_power_factor_per_cm3": {"300 K": 8e+19, "600 K": 2e+20, "900 K": 3e+20}, "seebeck_coefficient_at_that_power_factor_microvolt_per_K": {"300 K": -158, "600 K": -166, "900 K": -170}, "gap_of_these_bands_eV": 1.72}, "structure": {"cell": {"a": 6.527, "b": 6.796, "c": 6.942, "alpha": 84.5, "beta": 88.75, "gamma": 80.76}, "sites": [["Sc", "2i", 0.2047, 0.1929, 0.0652], ["P", "2i", 0.3113, 0.7704, 0.8079], ["Se", "2i", 0.0732, 0.0416, 0.7411], ["Se", "2i", 0.1122, 0.54, 0.7774], ["Se", "2i", 0.4127, 0.2597, 0.3739], ["Se", "2i", 0.4082, 0.7809, 0.1107]], "relaxed_in": "r²SCAN+rVV10", "starting_structure": "a calculated one from the Alexandria database"}, "ground_state": {"method": "r²SCAN+rVV10", "program": "dft", "energy_above_hull_meV_per_atom": 0, "magnetic_order": "none"}, "notes_on_the_results": {"notes": ["The bands are r²SCAN's, corrected by a fit to HSE06's own levels at 40 k-points. Near the edges the fit misses a point that is left out of it by about 3 meV, on average.", "The bands have a gap of 1.72 eV, against a gap of 1.21 eV in r²SCAN with spin–orbit coupling.", "Within 0.3 eV of their bottom, the conduction bands have minima at a point near k = (0.05, 0.02, 0.2) (2 valleys). Here k is in the reciprocal axes of the conventional cell. Valleys with a barrier of under 15 meV between them count as one.", "The undoped values hang on the gap, and the coefficient above all on the assumption that electrons and holes have the same relaxation time. At 900 K they hold only for a perfect crystal, since a real one's defects can outnumber so few carriers. At 900 K the coefficient can be tens of μV/K off, since the sums count no state over 18 kT from the Fermi level. At 300 and 600 K the gap is too wide for the sums to give them."]}, "run_times": {"this_property": ["r²SCAN single point (12 atoms, 36 k-points): 10 s on 4 vCPUs (AMD EPYC).", "r²SCAN single point (12 atoms, 144 k-points): 12 s on 16 vCPUs (AMD EPYC).", "r²SCAN single point with band energies (12 atoms, 36 k-points, bands at 125 k-points): 16 s on 16 vCPUs (AMD EPYC).", "r²SCAN single point with band energies, 2 runs (12 atoms, 36 k-points): 13 s (bands at 30 k-points) and 27 s (bands at 31 k-points) on 4 vCPUs (AMD EPYC).", "r²SCAN+SOC single point with band energies, 9 runs (12 atoms, 36 k-points): from 9 s (bands at 4 k-points) to 78 s (bands at 85 k-points) on 16 vCPUs, summing to 6.5 min.", "Gaussian-process model of a hybrid's correction to the bands, 3 runs: 2 to 3 s each on 4 vCPUs, summing to 7 s.", "HSE06+SOC single point with band energies, 3 runs (12 atoms, 18 k-points, light settings): from 1.9 min (bands at 12 k-points) to 2.6 min (bands at 9 k-points) on 32 vCPUs (Intel Xeon), summing to 6.7 min.", "BoltzTraP2, band interpolation and Boltzmann transport (12 atoms, 9 bands, 493 irreducible k-points): 6 s on 4 vCPUs (Intel Xeon).", "BoltzTraP2, band interpolation and search for valleys (12 atoms, 9 bands, 493 irreducible k-points): 4 s on 4 vCPUs (Intel Xeon).", "Together these used 5.5 vCPU-hours."]}}